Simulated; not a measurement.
{"formula": "FeCoRh2", "space_group": "I-4m2", "property": "magnetic ground state among collinear orders", "method": {"name": "r²SCAN", "program": "dft", "known_error": "On metals of V to Ni other than oxides and halides in our tests, it told rightly whether a magnet has a net moment or is an antiferromagnet in 82 of 96, made strong magnets' net moments 14% too large on average, and gave moments to 13 of 22 that have no magnetic order. Its competing phases and elements may have used any of our builds. Put on one zero, their energies agreed within 0.13 meV per atom in nine of ten, but about one magnetic run in fifty ended in another state."}, "notes": ["The moments are spins alone, and a site's is that within a sphere whose radius is about 0.4 of its atom's shortest bond.", "A label such as Rh1 counts that element's sites, in the structure's order.", "Moments that are too large can reverse the polarisation's sign, as they do in iron.", "r²SCAN puts the magnetic metals Cr, Fe and Co too low in energy beside many of their compounds, so one that has been made can seem unstable, most of all where that element is among its competing phases.", "In our tests r²SCAN made most magnetic metals' net moments too large, a few by over half. A weak moment can be several times too large, and even a large one may not be real."], "caution": "Some of these results are doubtful; see the notes after them.", "values": {"magnetic_order": "ferromagnetic", "kind_of_order_is_decided_in_this_method": true, "net_moment_μB_per_formula_unit": 6.83, "magnetisation_T": 1.53, "site_moments_μB": {"Fe": 3.26, "Co": 2.2, "Rh1": 0.87, "Rh2": 0.79}, "spin_polarisation_at_fermi_level_percent": -36, "list_of_orders": [{"order": "parallel spins", "energy_meV_per_magnetic_atom": 0}, {"order": "spins opposed in 3/4 of the Co–Fe pairs at 2.67 Å, half of the Co–Co pairs at 3.67 Å and 1/4 of the Co–Fe pairs at 6.08 Å", "energy_meV_per_magnetic_atom": 109}, {"order": "spins opposed in 1/4 of the Co–Fe pairs at 2.67 Å, half of the Co–Co pairs at 3.67 Å and 1/4 of the Co–Fe pairs at 6.08 Å", "energy_meV_per_magnetic_atom": 110}, {"order": "Co opposed to Fe (spins opposed in all of the Co–Fe pairs at 2.67 Å, none of the Co–Co pairs at 3.67 Å and all of the Co–Fe pairs at 6.08 Å)", "energy_meV_per_magnetic_atom": 209}]}, "structure": {"cell": {"a": 3.674, "c": 7.726}, "sites": [["Fe", "2a", 0, 0, 0], ["Co", "2c", 0, 0.5, 0.25], ["Rh", "2b", 0, 0, 0.5], ["Rh", "2d", 0, 0.5, 0.75]], "relaxed_in": "r²SCAN", "starting_structure": "a calculated one from the Alexandria database"}, "ground_state": {"method": "r²SCAN", "program": "dft", "energy_above_hull_meV_per_atom": 97}, "notes_on_the_results": {"notes": ["By their coarse meshes of k-points, the list's energies can be several meV off.", "The polarisation is averaged over about 0.1 eV, and is negative since it favours the minority spin.", "This is the lowest state found from 12 collinear starts. The list's distances and energies, per Fe or Co atom, are from rougher runs with fewer k-points, on the structure relaxed from parallel spins. With the two compared states relaxed and with the full k-points, the best other state (spins opposed in half of the Co–Fe pairs at 2.67 Å, none of Co–Co at 3.67 Å and half of Co–Fe at 6.08 Å) lies 91 meV per Fe or Co atom higher. The list leaves out further states, from +112 up.", "The best other state, which lay at +129 meV per Fe or Co atom in the rougher runs, has relaxed into a structure that differs from the ground state's by a strain of up to 4.7% and shifts of up to 0.07 Å. A start with parallel spins that is relaxed from there reaches no clearly lower form.", "The ground state leaves out spin–orbit coupling, which is strong on Rh, and can change or remove the moments, and with them the order and any gap."]}}